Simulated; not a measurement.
{"formula": "CsNaNpI6", "space_group": "P-31c", "property": "Mössbauer parameters", "of": {"nucleus": "237Np"}, "method": {"name": "r²SCAN", "program": "dft", "known_error": "In our tests its isomer shifts missed 6 measured ones by 6 mm/s on average, of a range of 92."}, "notes": ["The parameters are for atoms at rest. They are calculated with harder PAW data than usual. Velocities are for the γ ray of 59.54 keV. They are calculated without the U, on the structure and in the magnetic order that r²SCAN+U gave. The coupling is eQVzz, for the ground level's tabulated quadrupole moment Q of +3886 mb (Stone, IAEA, INDC(NDS)-0833, 2021).", "The isomer shift is against NpAl₂, from the density at the nucleus by a straight line that is fitted to the measured shifts of 6 sites. So few sites, of which only one is in a metal, make the known error itself unsure. The one of Np(VI) was missed by 16 mm/s when it was left out of the fit. We haven't compared this nucleus's calculated couplings with measured ones.", "Spin–orbit coupling is left out, which can move the gradients at and beside Np and I. In our tests it moved some heavy elements' by next to nothing, and Bi's in Bi₂Se₃ by over half.", "The gradients are those of the magnetic state, whose order, uneven filling of the orbitals or slight distortion can give a site a gradient or an asymmetry that the structure's symmetry forbids.", "The remaining notes are on the crystal's structure and ground state.", "The ground state's moments on neptunium are the spins alone, without the orbital moments that spin–orbit coupling brings. The real moments on neptunium, and their order, may be quite different, or they may vanish.", "With spin–orbit coupling a gap in r²SCAN+U is usually too narrow, so it needn't be nearer the real one than the gap without.", "r²SCAN+U can choose the wrong magnetic order, or give one to a crystal that really has none."], "caution": "The crystal's structure or ground state is in some doubt; see the notes after the results.", "structure": {"cell": {"a": 7.995, "c": 17.373}, "sites": [["Cs", "2b", 0, 0, 0], ["Na", "2c", "1/3", "2/3", 0.25], ["Np", "2d", "2/3", "1/3", 0.25], ["I", "12i", 0.0185, 0.3685, 0.6492]], "relaxed_in": "r²SCAN+U (U = 1 eV on Np)", "starting_structure": "a calculated one from the Alexandria database"}, "values": {"sites": {"Np": {"isomer_shift_mm_per_s": 2, "quadrupole_coupling_mm_per_s": null}}}, "ground_state": {"method": "r²SCAN+U", "program": "dft", "energy_above_hull_meV_per_atom": 43, "magnetic_order": "antiferromagnetic", "kind_of_order_is_decided_in_this_method": false}, "notes_on_the_results": {"notes": ["At Np the calculation gives a quadrupole coupling eQVzz of −3.42 mm/s, from Vzz = −1.75 along c and η = 0.01, with Vzz in 10²¹ V/m².", "No quadrupole coupling is given as a value, since the f shell may be partly filled, and this calculation can't be relied on for which of its orbitals are filled.", "No hyperfine field is given, since at Np it usually comes mostly from the 5f electrons' orbital moment, which needs spin–orbit coupling.", "The remaining notes are on the crystal's structure and ground state.", "The magnetic order is undecided, since the lowest states are too close to rank with confidence. The spins lie 8.0 Å or more apart and hardly couple, so they would be paramagnetic at all but the lowest temperatures.", "The electrons with a U may settle in several states, and this is the lowest that a search found in this cell.", "The ground state's band edges weren't searched for again with spin–orbit coupling, so its gap with that may be too wide."]}, "run_times": {"this_property": ["r²SCAN single point, 2 runs (36 atoms, spin-polarised): 2.4 min (6 k-points) and 8.1 min (24 k-points) on 16 vCPUs (Intel Xeon).", "r²SCAN single point with electric field gradients (36 atoms, 24 k-points, spin-polarised, 800 eV cutoff): 13 min on 32 vCPUs (Intel Xeon).", "Together these used 9.9 vCPU-hours."]}}